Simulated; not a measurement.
{"formula": "Pt5Zn2Si", "space_group": "Pbam", "property": "relaxed structure and formation energy", "method": {"name": "r²SCAN", "program": "our DFT code", "known_error": "On alloys and other crystals with few anions or none in our tests, it missed measured formation enthalpies by 0.05 eV per atom and volumes by 1.5% on average. Its competing phases and elements may have used any of our builds. Put on one zero, their energies agreed within 0.13 meV per atom in nine of ten, but about one magnetic run in fifty ended in another state."}, "notes": ["A learned potential took the relaxation's first steps, and DFT finished it. No distortion of lower symmetry was looked for, except any that an order of spins or orbitals brings, so the crystal may be unstable against one.", "The values with spin–orbit coupling rest on a further run, with no atom moved. All the others leave it out. In our tests on six compounds, our DFT code and VASP differed by 0.01 eV per atom on average in the coupling's effect on the formation energy.", "The hull is built from a list of measured and predicted phases of these elements, in the same method. Most of those were relaxed by a learned potential and then loosely by DFT, which in a few left the potential's cell as it was.", "In our tests the cohesive energies of 22 transition metals missed by 0.4 eV per atom on average, and a compound carries its elements' errors in proportion.", "The states at the Fermi level are averaged over about 0.1 eV.", "A label such as Pt1 counts that element's sites, in the structure's order.", "The formation energy is relative to fcc Pt, hcp Zn and diamond Si.", "Our list of phases has no other structure of this formula, so none was compared."], "values": {"formation_energy_eV_per_atom": -0.609, "energy_above_hull_meV_per_atom": 15, "cohesive_energy_eV_per_atom": 5.11, "band_gap_eV": 0.0, "states_at_fermi_level_per_eV_per_atom": 0.19, "unenhanced_sommerfeld_coefficient_mJ_per_K2_per_mol_of_atoms": 0.45, "density_g_per_cm3": 16.4, "volume_Å3_per_atom": 14.36, "magnetic_order": "none", "formation_energy_with_spin_orbit_eV_per_atom": -0.571, "band_gap_with_spin_orbit_eV": 0.0, "states_at_fermi_level_with_spin_orbit_per_eV_per_atom": 0.2, "dimensions_of_bonding": 3, "is_polar": false, "nearest_neighbours_Å": {"Pt–Si": 2.45, "Pt–Zn": 2.62}, "neighbours": {"Pt1": "4 Zn at 2.66 Å, 2 Si at 2.74 Å and 6 Pt (4 at 2.84 and 2 at 2.88 Å) [cuboctahedron]", "Pt2": "1 Si at 2.45 Å, 4 Zn (2 at 2.62 and 2 at 2.71 Å) and 7 Pt at 2.77 to 2.98 Å", "Pt3": "2 Si at 2.47 Å, 4 Zn at 2.62 to 2.95 Å and 7 Pt at 2.82 to 2.98 Å", "Zn": "10 Pt at 2.62 to 2.95 Å", "Si": "8 Pt (2 at 2.45, 4 at 2.47 and 2 at 2.74 Å) [cube]"}, "shortest_distances_of_other_pairs_Å": {"Zn–Si": 3.15, "Zn–Zn": 3.5, "Si–Si": 4.0}, "lowest_mixture_of_other_formulas": [{"formula": "Pt7ZnSi2", "space_group": "I4/mmm", "share_of_atoms": 0.625, "formation_energy_eV_per_atom": -0.619, "structure_is_by_analogy": true}, {"formula": "PtZn", "space_group": "P4/mmm", "share_of_atoms": 0.375, "formation_energy_eV_per_atom": -0.632, "structure_is_from": "the Materials Project"}], "energy_above_that_mixture_meV_per_atom": 15}, "structure": {"cell": {"a": 5.477, "b": 10.496, "c": 3.997}, "sites": [["Pt", "2a", 0, 0, 0], ["Pt", "4g", 0.0811, 0.2709, 0], ["Pt", "4h", 0.1848, 0.5995, 0.5], ["Zn", "4h", 0.1541, 0.8538, 0.5], ["Si", "2c", 0, 0.5, 0]], "relaxed_in": "r²SCAN", "before_relaxation": {"source": "a calculated one from the Alexandria database", "space_group": "Pbam", "cell": {"a": 5.508, "b": 10.579, "c": 4.049}, "sites": [["Pt", "2a", 0, 0, 0], ["Pt", "4g", 0.0823, 0.2707, 0], ["Pt", "4h", 0.1832, 0.5993, 0.5], ["Zn", "4h", 0.154, 0.8541, 0.5], ["Si", "2c", 0, 0.5, 0]]}}, "notes_on_the_results": {"notes": ["The relaxed crystal is itself among the listed phases, one from Alexandria.", "No lower state came from starting with parallel spins.", "Its electrons could fill whole bands, but these overlap the next by at least 1.05 eV."]}, "run_times": {"relaxation_and_ground_state": ["The learned potential PET-MAD, first guess at the structure, which DFT may not use (16 atoms): 17 s on 4 vCPUs (AMD EPYC).", "Our DFT code, r²SCAN single point, 4 runs (16 atoms): from 15 s (48 k-points, spin-polarised) to 65 s (360 k-points) on 4 vCPUs, summing to 2.0 min.", "Our DFT code, r²SCAN single point (16 atoms, 140 k-points, spin-polarised, light settings): 12 s on 16 vCPUs (Intel Xeon).", "Our DFT code, r²SCAN relaxation (16 atoms, 180 k-points, 5 steps): 8 s on 16 vCPUs (AMD EPYC).", "Our DFT code, r²SCAN relaxation (16 atoms, 360 k-points, 4 steps): 72 s on 4 vCPUs (Intel Xeon 6975P-C).", "Our DFT code, r²SCAN single point with band energies (16 atoms, 192 k-points, bands at 198 k-points): 24 s on 16 vCPUs (Intel Xeon).", "Our DFT code, r²SCAN single point with density of states (16 atoms, 108 k-points, 864-point k-mesh for the density of states): 32 s on 4 vCPUs (AMD EPYC 9R45).", "Our DFT code, r²SCAN+SOC single point with density of states (16 atoms, 108 k-points, 864-point k-mesh for the density of states): 73 s on 16 vCPUs (Intel Xeon).", "Together these used 47 vCPU-minutes."]}}